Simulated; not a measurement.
{"formula": "Cs2MoBr2F4", "space_group": "I4/mmm", "property": "refractive index and optical absorption", "method": {"name": "r²SCAN+U+rVV10 by independent particles, moved to HSE06's gap, without excitons, local fields, phonons or spin–orbit coupling", "program": "dft", "known_error": "We have no test on magnets, and in our tests on 54 other crystals with direct gaps over 1.2 eV, it missed the refractive index measured below the gap by 3% on average."}, "notes": ["In a magnet one shift for all transitions is crude, and those within an ion's own shell, which colour many such crystals, are missing.", "The onsets share the error of HSE06's gap. In our one test on a magnet of a 4d or 5d metal HSE06's gap was about 2 eV wider than the measured one, and in 44 magnetic insulators of 3d metals it missed by 0.7 eV on average.", "The remaining notes are on the crystal's structure and ground state.", "r²SCAN+U+rVV10 can choose the wrong magnetic order, or give one to a crystal that really has none."], "caution": "The crystal's structure or ground state is in some doubt; see the notes after the results.", "structure": {"cell": {"a": 7.13, "c": 8.741}, "sites": [["Cs", "4d", 0, 0.5, 0.25], ["Mo", "2a", 0, 0, 0], ["Br", "4e", 0, 0, 0.296], ["F", "8h", 0.1925, 0.1925, 0]], "relaxed_in": "r²SCAN+U+rVV10 (U = 2.7 eV on Mo)", "starting_structure": "a calculated one from the Alexandria database"}, "values": {"refractive_index_at_long_wavelengths": 1.74, "electronic_permittivity": 3.04, "refractive_index_at_589_nm": 1.78, "refractive_index_at_589_nm_by_polarisation": {"across c": 1.71, "along c": 1.91}, "birefringence_at_long_wavelengths": 0.164, "birefringence_at_589_nm": 0.2, "abbe_number": null, "onset_of_direct_absorption_at_1_per_μm_eV": 4.2, "onset_above_band_gap_eV": 1.7, "onset_of_direct_absorption_at_10_per_μm_eV": 4.99, "direct_absorption_at_589_nm_per_μm": 0, "efficiency_of_an_ideal_solar_cell_0.5_μm_thick_by_direct_absorption_percent": 0.2}, "ground_state": {"method": "r²SCAN+U+rVV10", "program": "dft", "energy_above_hull_meV_per_atom": 10, "magnetic_order": "antiferromagnetic"}, "notes_on_the_results": {"notes": ["Every transition is moved up by 0.36 eV, which makes the least direct gap 2.50 eV, as in HSE06. That is also its band gap.", "The transition across r²SCAN+U+rVV10's least direct gap is forbidden or nearly so: its Kane energy 2|p|²/m is under 0.01 eV. The first transition at that point whose mean Kane energy is 1 eV or more lies 2.44 eV higher.", "Direct absorption that is under 1 per μm, but can still matter in a thick piece, begins at the least direct gap of 2.50 eV.", "The polarisations' onsets lie close together: their spread, from where one reaches 1 per μm to where all do, is 0.03 eV.", "Up to 9 eV, the mean ε₂, smoothed by 0.1 eV, has 7 peaks, of which the lowest in energy and the most prominent are 0.12 at 4.3 eV, 3.1 at 5.1 eV, 2.4 at 6.2 eV and 1.9 at 7.2 eV.", "The mean index rises by 0.0284 from 656 to 486 nm, for an Abbe number of 27.5, which doesn't count, since the crystal absorbs at or near those wavelengths.", "Sunlight (AM1.5G) offers 6.2 mA/cm² above the band gap of 2.50 eV, of which a film 500 nm thick on a mirror, with no reflection at its front, absorbs 0.1. With only the radiative loss of a perfect absorber with that gap, a film's efficiency would be 0.2%.", "The remaining notes are on the crystal's structure and ground state.", "The gap in r²SCAN+U+rVV10 may be too narrow, but a U on Mo or W can also open a gap in a crystal that is really a metal."]}, "run_times": {"this_property": ["HSE06 single point with band energies (18 atoms, 3×3×3 k-mesh, bands at 6 k-points, spin-polarised): 41 s on 16 vCPUs (Intel Xeon).", "HSE06 single point with band energies (18 atoms, 3×3×3 k-mesh, bands at 6 k-points, spin-polarised): 40 s on 32 vCPUs (Intel Xeon).", "PBEsol+U single point, 2 runs (18 atoms, 8 k-points, spin-polarised): 16 to 18 s each on 4 vCPUs (Intel Xeon).", "PBEsol+U search for the lowest filling of the orbitals (18 atoms, 8 k-points, spin-polarised, light settings): 50 s on 4 vCPUs (Intel Xeon).", "r²SCAN+U+rVV10 single point with independent-particle optics (18 atoms, 96 k-points, 48-point k-mesh for the optics, 166 bands, k·p interpolation between the k-points, spin-polarised): 65 s on 16 vCPUs (Intel Xeon).", "r²SCAN+U+rVV10 single point with independent-particle optics (18 atoms, 96 k-points, 1 k-point for the optics, 42 empty bands, spin-polarised): 41 s on 16 vCPUs (Intel Xeon).", "Together these used 66 vCPU-minutes."]}}